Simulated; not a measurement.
{"formula": "LaV2O6(IO3)", "space_group": "Pbcm", "property": "point defect", "of": {"defect": "Zr on La's site"}, "method": {"name": "HSE06 supercell at one k-point, with the atoms held where r²SCAN left them after a search in PBEsol, and corrected for its size", "program": "VASP 6.6.1, with our DFT code for the band gap and the permittivities, and pydefect 0.10.1 for the correction"}, "notes": ["Charges from +1 to −1 were calculated, in a supercell of 104 atoms whose images lie 10.2 Å apart. There, at one mean-value k-point, away from Γ, VASP relaxed ten defect structures with PBEsol, and then, with r²SCAN, the best at each charge that the defect held. A relaxation stops, often at its first step in the second functional, once it is predicted to gain under 4 meV more in the first or 8 meV in the second, and that gain is counted. One that runs out of steps may have up to 50 meV left. The size correction (after Kumagai and Oba) uses a static permittivity of 12 to 22 by axis.", "Only the nearest neighbours are listed, so longer bonds may be left out.", "In such a compound of V, HSE06's gap may be too wide as well as too narrow, and the levels' depths err with it.", "The remaining notes are on the crystal's structure and ground state.", "In our tests on thirteen oxides of pentavalent V, the gap in r²SCAN was from 13% narrower than the measured one to 30% wider, and more often wider."], "caution": "Some of these results are doubtful; see the notes after them.", "structure": {"cell": {"a": 7.105, "b": 14.63, "c": 7.285}, "sites": [["La", "4d", 0.1521, 0.0485, 0.25], ["V", "4c", 0.4726, 0.25, 0], ["V", "4d", 0.1789, 0.7711, 0.25], ["I", "4d", 0.2961, 0.4421, 0.25], ["O", "4c", 0.7442, 0.25, 0], ["O", "4d", 0.0095, 0.6951, 0.25], ["O", "4d", 0.0833, 0.8735, 0.25], ["O", "4d", 0.4619, 0.7768, 0.25], ["O", "4d", 0.4773, 0.9953, 0.25], ["O", "8e", 0.1761, 0.5082, 0.0718], ["O", "8e", 0.3404, 0.1591, 0.0416]], "relaxed_in": "r²SCAN", "starting_structure": "a measured one from the Crystallography Open Database"}, "values": {"host_band_gap_eV": 3.95, "stable_charges": [1, 0], "transition_levels": [{"charges": "+1/0", "above_valence_band_eV": 2.86, "below_conduction_band_eV": 1.1}]}, "ground_state": {"method": "r²SCAN", "program": "our DFT code", "energy_above_hull_meV_per_atom": 0, "magnetic_order": "none"}, "notes_on_the_results": {"notes": ["VASP then ran HSE06 on two of the defect's structures and on the perfect cell, with the atoms held. Those are the states that were stable in r²SCAN or might become so, with any other spin that lay lowest in PBEsol but that neither of the two could hold, and the hybrid hasn't tested any other charge. The valence-band top is the perfect cell's highest level, moved by r²SCAN's step from its k-point to the true top, and the gap of 4.0 eV is HSE06's by our DFT code. These values leave out spin–orbit coupling, which hardly changes the ground state's gap.", "As the Fermi level rises through the gap, the defect's charge goes from +1 to 0. (+1/0) lies 2.86 eV above the valence-band top and 1.10 eV below the conduction-band bottom. No negative state was found to be stable in the gap.", "Counting from the valence-band top, the study from r²SCAN's energies, in the same gap, has (+1/0) at 2.89 eV.", "At a charge of +1, it has 7 O at 2.07 to 2.40 Å, where La had 9 O at 2.43 to 2.73 Å (of which 2 O are now 3.40 Å away), and lies 0.4 Å off the site. At a charge of 0, with one unpaired electron and 75% of the atoms' spin on two V, it has 7 O at 2.09 to 2.63 Å, where La had 9 O at 2.43 to 2.73 Å (of which 2 O are now 3.50 Å away), and lies 0.5 Å off the site.", "At a charge of 0, HSE06 leaves a force of 1.2 eV/Å, net of any in the perfect cell, on an atom, so that state might gain up to some tenths of an eV by relaxing.", "Where Zr has a partly filled d or f shell, its levels are less sure, since its structures and spins come from semilocal functionals, and a hybrid too can misplace such a shell. At a charge of −1 the extra electrons spread widely from each of the search's usual starting structures that settled in PBEsol, whose conduction band lies too low. A DX centre isn't ruled out."], "on_the_method": {"known_error": "Twenty donors' levels were 0.13 eV from measured ones on average, but the eight deeper than 0.1 eV were 0.3 off and the worst 1.2."}}, "run_times": {"this_property": ["Our DFT code, r²SCAN single point (52 atoms, 18 k-points): 28 s on 4 vCPUs (AMD EPYC).", "Our DFT code, HSE06 single point with band energies (52 atoms, 18 k-points, bands at 1 k-point): 7.7 min on 32 vCPUs (AMD EPYC).", "Our DFT code, r²SCAN single point with band energies (52 atoms, 24 k-points, bands at 4 k-points): 16 s on 16 vCPUs (AMD EPYC).", "Our DFT code, r²SCAN DFPT Γ-point phonons, permittivity and Born charges with their ground state (52 atoms, 24 k-points, further k-points of its own for the field's response): 6.4 min on 16 vCPUs (AMD EPYC).", "pydefect, finite-size charge corrections, 11 runs: 2 to 3 s each on 4 vCPUs, summing to 23 s.", "Its runs, timed or not, include those on the perfect crystal, and the semilocal search for the defect's structures."]}}